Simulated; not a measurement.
{"material": "amorphous Hf₄₀Zr₃₅Ta₂₅ oxide", "family": "amorphous high-κ oxides", "design": {"base": "Ta", "second": "Hf", "second_percent": 40, "third": "Zr", "third_percent": 35, "fourth": null, "fourth_percent": 0, "nitrogen": 0}, "nominal_atomic_percent": {"Hf": 12.8, "O": 68.0, "Ta": 8.0, "Zr": 11.2}, "method": "The learned potential PET-MAD-S 1.6 cooled 6 melts of about 100 atoms (starting temperature 4400 to 4500 K) at 96 to 99 K/ps, with its pressure corrected to DFT's, to 45% of their starting temperature, and then to 300 K in a few ps. r²SCAN+rVV10 then relaxed each glass's atoms and volume at 0 K. Springs kept the hot anions from pairing. So fast a quench leaves more disorder than a real glass has, and the composition may really crystallise or unmix. VASP then calculated the cells in r²SCAN+rVV10 at one k-point, without spin. A cell counts as relaxed if no force is over 0.15 eV/Å. A learned potential proposes how the ions follow a strain or a field, and directions in which it slides are pinned. That can leave one cell's modulus a fifth too high. The moduli are Voigt's averages, an upper bound. Neighbours are counted within 1.32 times the cation's usual distance to its three nearest anions, and their means are over the cations. The mean bond length averages each kind of bond's median. The formation energy is from the elements' crystals and molecules, whose runs had their own cutoff and k-meshes, with no correction. The electrons' responses are plain r²SCAN's. The spectrum is of independent electrons on a finer mesh, with the empty bands raised by HSE06's shift. Tauc's line is fitted where α is 30,000 to 200,000 per cm, and no gap is given where it ends well below the cells' lowest transitions. The index is at 633 nm, from ε∞ in a finite field, with that spectrum's dispersion.", "check_against_measurements": {"summary": "Against measurements on dense films and bulk glasses of oxides and oxynitrides, this method's mean error, and its root-mean-square error in a change, were: density 1% low and 5% (45 cases); Young's modulus 18% low and 21% (29 cases); index 1% high and 3% (34 cases); dielectric constant κ 3% low and 37% (76 cases); Tauc gap 13% low and 23% (31 cases, and 1 with no value). Over amorphous materials of all sorts, they were 1% high and 2% for 50 bond lengths, and 1% high and 13% for 53 coordination numbers. No formation energy or thermal conductivity was compared.", "properties": {"density": {"bar": "met", "least_change_taken_as_resolved": "12%"}, "Young's modulus": {"bar": "missed, with an error in a change of 21% (23% among films), against a bar of 11% and 64% for predicting no change", "least_change_taken_as_resolved": "26%"}, "refractive index": {"bar": "missed, with an error in a change of 4.1% among films, against a bar of 3.5% and 19% for predicting no change", "least_change_taken_as_resolved": "7%"}, "dielectric constant κ": {"bar": "missed, with an error in a change of 37% (45% among films), against a bar of 15% and 90% for predicting no change", "least_change_taken_as_resolved": "57%"}, "Tauc gap": {"bar": "missed, with an error in a change of 23%, against a bar of 9% and 39% for predicting no change", "least_change_taken_as_resolved": "26%"}, "mean bond length": {"bar": "missed, with an error in a change of 2.7% among films, against a bar of 2% and 22% for predicting no change", "least_change_taken_as_resolved": "4%"}, "mean coordination number": {"bar": "missed, with an error in a change of 13% (15% among films), against a bar of 10% and 69% for predicting no change", "least_change_taken_as_resolved": "17%"}}}, "known_limit": "In the comparison with measurements, five of nine films with much La or Zr had a calculated κ of 1.6 to 1.8 times the measured one, though two of LaLuO₃ had a third too little. So a rise in κ that comes from adding either may not be real.", "density_g_per_cm3": {"mean": 7.733, "standard_error": 0.065, "cells": 6}, "youngs_modulus_gpa": {"mean": 132.8, "standard_error": 3.58, "cells": 6}, "refractive_index": {"mean": 2.156, "standard_error": 0.006, "cells": 4}, "static_dielectric_constant": {"mean": 21.21, "standard_error": 0.57, "cells": 4}, "tauc_gap_ev": {"mean": 4.95, "standard_error": 0.015, "cells": 4}, "mean_coordination": {"mean": 6.333, "standard_error": 0.059, "cells": 6}, "mean_bond_length_angstrom": {"mean": 2.088, "standard_error": 0.003, "cells": 6}, "formation_energy_ev_per_atom": {"mean": -3.513, "standard_error": 0.005, "cells": 6}, "reuss_lower_bound_on_youngs_modulus_gpa": 113.332, "neighbours": {"Hf": {"O": {"number": 6.571, "median_distance_angstrom": 2.111}}, "O": {"Hf": {"number": 1.24, "median_distance_angstrom": 2.111}, "Ta": {"number": 0.706, "median_distance_angstrom": 1.99}, "Zr": {"number": 1.034, "median_distance_angstrom": 2.126}}, "Ta": {"O": {"number": 6.0, "median_distance_angstrom": 1.99}}, "Zr": {"O": {"number": 6.299, "median_distance_angstrom": 2.126}}}, "spectrum": {"note": "Near and below the gap it includes the defect states that so fast a quench leaves.", "photon_energy_ev": [3.9, 4.4, 4.9, 5.4, 5.9, 6.4, 6.9, 7.4, 7.9], "epsilon_2": [0.0, 0.0, 0.028, 0.407, 1.628, 3.254, 4.54, 5.245, 5.552]}, "notes_on_the_results": {"remarks": ["HSE06's highest filled and lowest empty levels at Γ, which may be a defect's, lie 4.92, 4.59, 4.84, 4.68 eV apart in the cells. It puts the six levels on each side of the gap 1.10 eV further apart, on average, than r²SCAN does.", "Tauc's line is fitted to the cells' mean r²SCAN spectrum of independent electrons, raised by that much, where α is 30,000 to 200,000 cm⁻¹. α first reaches 10,000 cm⁻¹ at 5.15 eV and 100,000 cm⁻¹ at 5.65 eV.", "The cells' own indices are 2.155, 2.173, 2.150, 2.144, and those cells' mean density is 7.822 g/cm³."]}, "run_times": ["melt and quench on the learned potential PET-MAD-S 1.6 (with VASP's single points, to correct its pressure), 6 runs (97 to 103 atoms): 5,312 to 8,362 s each on 4 vCPUs (AMD EPYC).", "r²SCAN+rVV10 relaxation in VASP, 6 runs (97 to 103 atoms): 232 to 1,437 s each on 16 vCPUs (AMD EPYC, Intel Xeon).", "r²SCAN response to a field in VASP, 4 runs (97 to 100 atoms): 1,029 to 2,185 s each on 16 vCPUs (AMD EPYC, Intel Xeon).", "r²SCAN+rVV10 force constants in VASP, 4 runs (97 to 100 atoms): 465 to 872 s each on 16 vCPUs (AMD EPYC, Intel Xeon).", "r²SCAN+rVV10 elastic constants in VASP, 6 runs (97 to 103 atoms): 553 to 1,453 s each on 16 vCPUs (AMD EPYC, Intel Xeon).", "HSE06 levels in VASP, 4 runs (97 to 100 atoms): 178 to 417 s each on 16 vCPUs (AMD EPYC).", "r²SCAN optical spectrum in VASP, 4 runs (97 to 100 atoms): 397 to 1,234 s each on 16 vCPUs (AMD EPYC)."]}